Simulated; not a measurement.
{"formula": "LiV4Ru5", "space_group": "P4/mmm", "property": "optical response and colour of a metal", "method": {"name": "r²SCAN", "program": "dft", "known_error": "In our tests on 21 metals, its reflectance near 633 nm missed the measured one by 4 percentage points in the median, but by 19 to 28 in copper, TiN and AuAl₂, and in an earlier test by 38 in VN."}, "notes": ["The spectrum is that of independent particles, without local fields or spin–orbit coupling. The free electrons' damping isn't calculated, but taken as 0.1 eV. The transitions between bands are smeared by 0.1 eV, and their lifetimes, which would smooth peaks and dips, are left out.", "A reflectance is a flat surface's at normal incidence, and the colour is that of its mirror reflection in daylight. They and ε are means over polarisations. The film is free-standing and has that mean ε, and the sunlight is AM1.5G. The sphere is far smaller than the wavelength, and a value for a range is a mean over photon energy.", "These are the figures of the magnetic order that is given, and can change much with that order. The plasma energy and colour can be far off if the moments are false.", "The lowest plasmon is taken as the first energy at which ε₁ rises through zero with an ε₂ under 2, or under 5 if that zero is sharp. The strongest peak of energy loss can lie far higher. Over 8 eV ε₁ often grazes zero, so the plasmon can be many eV wide, and another zero could have counted. Its energy hasn't been tested against measurement."], "caution": "The crystal's structure or ground state is in some doubt; see the notes after the results.", "values": {"unscreened_plasma_energy_of_free_electrons_eV": 4.19, "least_unscreened_plasma_energy_over_polarisations_eV": 2.31, "polarisation_of_plasmon_and_onset": "across c", "lowest_plasmon_eV": 10.79, "interband_onset_eV": null, "reflectance_percent": {"450 nm": 64, "550 nm": 64, "633 nm": 63, "650 nm": 63}, "permittivity_at_633_nm": {"ε1": 9.5, "ε2": 44}, "interband_ε2": {"0.5 eV": 62, "0.75 eV": 49, "1 eV": 43, "1.25 eV": 37, "1.5 eV": 44, "2 eV": 44, "3 eV": 30, "5 eV": 11}, "colour_CIELAB": {"L*": 84, "a*": -1, "b*": 0, "C*": 1}, "sunlight_absorbed_by_an_opaque_piece_percent": 36, "daylight_through_a_10_nm_film_percent": 8, "width_of_hyperbolic_range_eV": 0.0, "absorption_of_a_small_sphere_in_water_um2_per_um3": {"400 to 700 nm": 6.8, "700 to 1350 nm": 2.7}, "mean_interband_ε2_from_800_to_2500_nm": 45}, "structure": {"cell": {"a": 2.979, "c": 14.806}, "sites": [["Li", "1a", 0, 0, 0], ["V", "2g", 0, 0, 0.1879], ["V", "2g", 0, 0, 0.3967], ["Ru", "1d", 0.5, 0.5, 0.5], ["Ru", "2h", 0.5, 0.5, 0.1013], ["Ru", "2h", 0.5, 0.5, 0.2988]], "relaxed_in": "r²SCAN", "starting_structure": "a calculated one from the Alexandria database"}, "ground_state": {"method": "r²SCAN", "program": "dft", "energy_above_hull_meV_per_atom": 37, "magnetic_order": "ferromagnetic", "kind_of_order_is_decided_in_this_method": false}, "notes_on_the_results": {"notes": ["The free electrons' plasma energy is 4.19 eV (4.9 across c and 2.3 along c). The plasmon is given for light polarised across c, where the crystal conducts best. That polarisation's ε₁ first rises through zero at 0.77 eV, but with an ε₂ of 42 that is too damped to count as a plasmon. The lowest zero that is sharp, or has little loss, is the plasmon at 10.79 eV.", "Up to 8 eV, the mean ε₂ of the transitions between bands has a local peak of 46 at 1.8 eV. For light polarised across c, the ε₂ of the transitions between bands is already over 1 at 0.3 eV, the lowest energy that is looked at, so no onset is given. A clear window, in which it stays under 1 just above the plasmon, is looked for only where the plasmon lies under 5 eV.", "The absorption of a small sphere of it in water has no strong, clear peak between 0.5 and 5 eV, but rises to 35 μm² per μm³ by 5 eV. The sphere's plasmon needs ε₁ near −3.5 and a small ε₂.", "From 0.3 eV, the lowest energy that is looked at, to 0.76 eV, ε₁ is negative for one polarisation and positive for another, and that is the widest of several such stretches. But to count as hyperbolic it has to be larger in size than ε₂ in both, and no such range is 0.05 eV wide. Within that stretch it comes nearest at 0.40 eV, where ε is −120 + 106i across c and 57 + 88i along c.", "The remaining notes are on the crystal's structure and ground state.", "The magnetic order is undecided, since the lowest states are too close to rank with confidence. DFT often gives a metal weak moments that the real one lacks, so this one's may not be real."]}, "run_times": {"this_property": ["r²SCAN single point with independent-particle optics (10 atoms, 676 k-points, 338-point k-mesh for the optics, 158 bands, k·p interpolation between the k-points, spin-polarised): 5.8 min on 4 vCPUs (Intel Xeon)."]}}